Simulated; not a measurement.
{"formula": "Mg2Ga2Te5", "space_group": "P-3m1", "property": "refractive index and optical absorption", "method": {"name": "r²SCAN+rVV10 by independent particles, moved to HSE06's gap, without excitons, local fields, phonons or spin–orbit coupling", "program": "dft", "known_error": "In our tests on 54 crystals with direct gaps over 1.2 eV, it missed the refractive index measured below the gap by 3% on average, while Abbe numbers were about a quarter too high, and absorption near the edge was often only half the measured."}, "notes": ["Local fields would lower the index and the absorption most for light polarised perpendicular to its layers. In our tests on four layered semiconductors, that index less the one within the layers was 0.2 to 0.6 too high, so a large birefringence may be half the real one, and a small one many times too small or of the wrong sign. If p, d or f levels of Te form a band edge, spin–orbit coupling mixes them, which can brighten a weak or forbidden transition, though not one that parity forbids.", "The remaining notes are on the crystal's structure and ground state.", "The ground state's two gaps alone don't show whether spin–orbit coupling has inverted the bands.", "With spin–orbit coupling a gap in r²SCAN+rVV10 is usually too narrow, unless the bands are inverted, so it needn't be nearer the real one than the gap without."], "caution": "Some of these results are doubtful; see the notes after them.", "values": {"refractive_index_at_long_wavelengths": 2.93, "electronic_permittivity": 8.57, "refractive_index_at_589_nm": 3.39, "refractive_index_at_589_nm_by_polarisation": {"across c": 3.13, "along c": 3.86}, "birefringence_at_long_wavelengths": 0.238, "birefringence_at_589_nm": 0.732, "abbe_number": null, "onset_of_direct_absorption_at_1_per_μm_eV": 1.39, "onset_above_band_gap_eV": 0.63, "onset_of_direct_absorption_at_10_per_μm_eV": 2.29, "direct_absorption_at_589_nm_per_μm": 7.2, "efficiency_of_an_ideal_solar_cell_0.5_μm_thick_by_direct_absorption_percent": 16.2}, "structure": {"cell": {"a": 4.216, "c": 17.342}, "sites": [["Mg", "2d", "1/3", "2/3", 0.1], ["Ga", "2d", "1/3", "2/3", 0.6683], ["Te", "1a", 0, 0, 0], ["Te", "2d", "1/3", "2/3", 0.3998], ["Te", "2d", "1/3", "2/3", 0.814]], "relaxed_in": "r²SCAN+rVV10", "starting_structure": "a calculated one, made by putting other elements into a structure from the Materials Project or the Crystallography Open Database and relaxing it with the learned potential PET-OMat"}, "ground_state": {"method": "r²SCAN+rVV10", "program": "dft", "energy_above_hull_meV_per_atom": 26, "magnetic_order": "none"}, "notes_on_the_results": {"notes": ["Every transition is moved up by 0.33 eV, which makes the least direct gap 0.77 eV, as in HSE06. That is also its band gap, to within 0.02 eV.", "The transition across r²SCAN+rVV10's least direct gap, at Γ, is weak: its Kane energy 2|p|²/m is 0.57 eV, as a mean over polarisations (0.86 across c and 0.00 along c). That is summed over the 2 transitions within about 0.03 eV of the lowest. The first transition at that point whose mean Kane energy is 1 eV or more lies 0.61 eV higher.", "Direct absorption that is under 1 per μm, but can still matter in a thick piece, begins at the least direct gap of 0.77 eV.", "The polarisations' onsets lie close together: their spread, from where one reaches 1 per μm to where all do, is 0.03 eV.", "Up to 8 eV, the mean ε₂, smoothed, has peaks of 14 at 4.2 eV and 13 at 5.5 eV.", "Light of 589 nm lies above the direct gap, so the index there is the real part of a complex one, which we haven't tested and which can change fast with the wavelength. The mean index rises by 0.1507 from 656 to 486 nm, for an Abbe number of 15.9, which doesn't count, since the crystal absorbs at or near those wavelengths.", "Sunlight (AM1.5G) offers 57.0 mA/cm² above the band gap of 0.76 eV, of which a film 500 nm thick on a mirror, with no reflection at its front, absorbs 37.5. With only the radiative loss of a perfect absorber with that gap, a film's efficiency would be 16.2%.", "Spin–orbit coupling, which is left out, narrows the least direct gap by 0.28 eV, and may move the onsets by as much. The absorption at 589 nm could then be much stronger. A solar cell's efficiency could be far from this one.", "The onsets share the error of HSE06's gap. In our tests on 27 semiconductors to which it gave under 1 eV, HSE06 missed the measured gap by 0.2 eV on average.", "The remaining notes are on the crystal's structure and ground state.", "In r²SCAN+rVV10, a gap as narrow as this crystal's is often half the real one, or less."]}, "run_times": {"this_property": ["HSE06 single point with band energies (9 atoms, 98 k-points, bands at 3 k-points): 47 s on 16 vCPUs (AMD EPYC).", "r²SCAN+rVV10 single point with independent-particle optics, 2 runs (9 atoms, 162 k-points): 24 s (1 k-point for the optics, 13 empty bands) and 6.3 min (48 empty bands) on 4 vCPUs (AMD EPYC).", "Together these used 39 vCPU-minutes."]}}